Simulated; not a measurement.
{"formula": "Y2NiAl3", "space_group": "P6_3/mmc", "property": "orbital make-up of the electronic states", "method": {"name": "r²SCAN, with Löwdin's projections of the states", "program": "our DFT code", "known_error": "In our tests on 61 crystals, our DFT code and VASP agreed within 0.05 eV on a centre and 1 point on a share nine times in ten, but another choice of orbitals often changes a share by 10 to 60% of itself, and typically moves a centre by 0.1 eV, or by 0.3 for an early metal's d and 0.7 for a metal's p."}, "notes": ["Our DFT code projects the states on free atoms' orbitals, made orthogonal by Löwdin's method, and our own script averages over energy, so counts and shares are approximate.", "A shell's centre is the mean energy of the middle 80% of its filled states, over all its element's atoms, and its marks are the means around their 10% and 90% points. Its count includes its share of the bonds, so a formally empty shell has one too.", "Energies are from the Fermi level, and states are counted down to −12 eV, or −17 for Y 4d and Al 3p. A shell may have gaps between its marks, so its centre is a mean and needn't be a level. Weight in a distant band can pull a mark far out, and the centre too.", "Densities of states are of both spins, and are converged to about 5%, except beside narrow peaks and in dips. Those at the Fermi level are averaged over about 0.1 eV, so beside a steep edge they take in its tail.", "The rest of the states lies in shells that aren't named, such as most elements' outer s, or in no orbital, as between the atoms. Most metals' empty p shells aren't projected on, so their neighbours' counts and shares take in part of that weight.", "The d shell of Y is wide enough to take in part of the neighbours' states, so its weight in the filled states and at the Fermi level can be too high."], "structure": {"cell": {"a": 5.509, "c": 8.573}, "sites": [["Y", "4f", "1/3", "2/3", 0.0626], ["Ni", "2a", 0, 0, 0], ["Al", "6h", 0.837, 0.674, 0.25]], "relaxed_in": "r²SCAN", "starting_structure": "a calculated one from the Alexandria database"}, "values": {"filled_shells": {"Y 4d": {"electrons_per_atom": 2.2, "centre_eV": -2.08, "lower_mark_eV": -5.4, "upper_mark_eV": -0.3}, "Ni 3d": {"electrons_per_atom": 8.9, "centre_eV": -1.89, "lower_mark_eV": -2.7, "upper_mark_eV": -1.0}, "Al 3p": {"electrons_per_atom": 2.4, "centre_eV": -2.94, "lower_mark_eV": -6.5, "upper_mark_eV": -0.8}}, "states_at_the_fermi_level_per_eV_per_atom": 0.71, "mean_states_per_eV_per_atom_in_ranges_from_the_fermi_level": {"−1.5 to 0 eV": 0.68, "−0.3 to 0 eV": 0.65, "0 to 0.3 eV": 0.75, "0 to 1.5 eV": 0.58}, "shares_at_the_fermi_level_percent": {"Y 4d": 52, "Al 3p": 19, "Ni 3d": 18, "the rest": 11}, "states_at_the_fermi_level_per_eV_per_atom_of_its_element": {"Y 4d": 1.09, "Ni 3d": 0.78, "Al 3p": 0.27}}, "ground_state": {"method": "r²SCAN", "program": "our DFT code", "energy_above_hull_meV_per_atom": 57, "magnetic_order": "none"}, "notes_on_the_results": {"notes": ["Within 1.5 eV of the Fermi level the density of states, per eV and atom and averaged over about 0.1 eV, is highest (1.22) at −1.45 eV. It stays above half of that from −2.83 to −0.88 eV, which reaches beyond those 1.5 eV. Within 1.5 eV of the Fermi level it is lowest (0.19) at +1.40 eV."]}, "run_times": {"this_property": ["Our DFT code, r²SCAN single point with density of states (12 atoms, 256 k-points, 1,568-point k-mesh for the density of states): 15 s on 16 vCPUs (AMD EPYC)."]}}